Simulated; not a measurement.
{"formula": "TiVCr", "space_group": "I4mm", "property": "magnetic ordering temperature, exchange couplings and magnons", "method": {"name": "r²SCAN linear response, with a classical Monte Carlo", "program": "The DFT code and UppASD 6.0.2"}, "notes": ["The spins are turned slightly, with all the electrons free to relax, and the energy is mapped on E = −Σ J e·e over pairs of unit vectors, so a positive J favours parallel spins.", "The Curie–Weiss temperature is much rougher than an ordering temperature, and can have the wrong sign where couplings compete.", "A coupling's neighbours are the number of such pairs that an atom of its first site has, on average.", "The remaining notes are on the crystal's structure and ground state.", "r²SCAN puts the magnetic metals Cr, Fe and Co too low in energy beside many of their compounds, so one that has been made can seem unstable, most of all where that element is among its competing phases.", "r²SCAN can give a metal moments that are too large, or that the real one lacks, and can choose the wrong order."], "caution": "Some of these results are doubtful; see the notes after them.", "values": {"neel_temperature_K": 879, "mean_field_temperature_K": 1450, "curie_weiss_temperature_K": -2260, "model_keeps_the_order": true, "magnon_bandwidth_meV": 522, "fastest_magnon_speed_km_per_s": 120, "slowest_magnon_speed_km_per_s": 100, "mean_spins_with_what_they_induce_μB": {"V": 1.8, "Cr": 1.76}, "chief_couplings": [{"pair": "V–Cr", "distance_Å": 2.52, "neighbours": 4, "spins": "opposed", "J_meV": -108.3}, {"pair": "V–Cr", "distance_Å": 3.36, "neighbours": 1, "spins": "parallel", "J_meV": -22.9}, {"pair": "V–Cr", "distance_Å": 4.54, "neighbours": 4, "spins": "parallel", "J_meV": 6.0}, {"pair": "V–Cr", "distance_Å": 5.0, "neighbours": 8, "spins": "opposed", "J_meV": -3.0}, {"pair": "V–Cr", "distance_Å": 5.47, "neighbours": 4, "spins": "parallel", "J_meV": 5.8}, {"pair": "V–V", "distance_Å": 3.05, "neighbours": 4, "spins": "parallel", "J_meV": -50.1}, {"pair": "V–V", "distance_Å": 6.1, "neighbours": 4, "spins": "parallel", "J_meV": -7.7}, {"pair": "Cr–Cr", "distance_Å": 3.05, "neighbours": 4, "spins": "parallel", "J_meV": -5.4}]}, "structure": {"cell": {"a": 3.052, "c": 9.322}, "sites": [["Ti", "2a", 0, 0, 0], ["V", "2a", 0, 0, 0.3139], ["Cr", "2a", 0, 0, 0.6747]], "relaxed_in": "r²SCAN", "starting_structure": "a calculated one from the Alexandria database"}, "ground_state": {"method": "r²SCAN", "program": "dft", "energy_above_hull_meV_per_atom": 60, "magnetic_order": "antiferromagnetic"}, "notes_on_the_results": {"notes": ["In this calculation it is a metal.", "All of one atom's couplings add up to: V +288, Cr +449 meV. In such a sum each counts as positive where it favours this order. The model fades them out between 12 and 24 Å, and each sum is of the faded ones, though the chief couplings are given whole. In the model, parallel spins lie 477 meV per spin above this order, with the structure held.", "In the model this order is stable against every small turn, so no spiral, canting or other order lies lower.", "Couplings that oppose this order cancel 39% of those that favour it. The Monte Carlo's figure is sensitive to errors in that share.", "The magnons are from linear spin-wave theory without anisotropy. The higher magnons would be broadened by the electrons' spin flips.", "The response is on a k-mesh of 1,024 points, with a smearing of 0.1 eV.", "A metal's distant couplings converge slowly. In our test on 142 metals of up to 16 atoms, by the force theorem, a k-mesh 1.5 times as fine, with the couplings faded out by 36 Å, changed the mean-field temperature by a median 1%. It changed those stiffnesses and magnon speeds that we would give as values by a median 3%, and one in ten by over 14%, and it reversed the order's stability against small turns in 9 of the metals.", "The remaining notes are on the crystal's structure and ground state.", "The crystal's relaxation began in space group Cm with 3 atoms in the primitive cell, and ended within 0.03 Å of the higher symmetry of space group I4mm."]}, "run_times": {"this_property": ["r²SCAN single point (6 atoms, 243 k-points, spin-polarised, light settings): 11 s on 4 vCPUs (Intel Xeon).", "r²SCAN single point with exchange couplings (6 atoms, 1,024 k-points, spin-polarised): 8.9 min on 8 vCPUs (Intel Xeon).", "UppASD, classical Heisenberg Monte Carlo temperature scan with the model's ground state and spin waves (4 spins and 5,266 couplings per cell, supercells of some thousands of spins): 15 min on 4 vCPUs (Intel Xeon).", "Together these used 2.2 vCPU-hours."]}}